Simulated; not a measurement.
{"formula": "Pd2Sn", "space_group": "Pnma", "property": "lattice thermal conductivity", "of": {"temperature_K": 300}, "method": {"name": "the phonons' Boltzmann equation with three-phonon, four-phonon and isotope scattering but none by electrons, and wave-like tunnelling between branches, on forces from r²SCAN", "program": "The DFT code, phono3py 4.13 and FourPhonon 1.3, with our own scripts for the force constants", "known_error": "In our test on six metals, against the lattice's part in published calculations that have the electrons' scattering, three came within 15% and three were about 2 to 4 times too high, and four carbides and nitrides that we checked for their high values were 4 to 9 times too high."}, "notes": ["The conductivity is a mean over directions, for the perfect lattice as it is at 0 K, whether or not that survives to this temperature.", "The force constants were fitted to the forces in 118 randomly displaced supercells, without the long-range forces of Born charges, which need a gap.", "In r²SCAN the crystal has no gap, or one of under 0.1 eV. Heat that electrons carry, which is most of a good metal's, is left out, and so is their scattering of phonons. In our test, InAs, InSb and black phosphorus, whose calculated gaps are under 0.1 eV, came within 13% of their measured conductivities. Cu, TiC and θ-TaN came within 15% of the lattice's part in published calculations that have that scattering, but W was 4 times as high. Al was about 2 to 3.5 times as high as published even without it. TiN, HfN, TaC and NbC, which were checked for their high values, were 4 to 9 times as high as published lattice parts.", "The strongest bonds set the cubic forces' share, which says little of a loosely held atom.", "The carriers' medians are weighted by the heat that each mode carries, and that of the free path needn't be the product of the other two. These medians follow whichever modes still carry the heat, so more scattering can raise them.", "Branches are counted from the lowest at each wavevector.", "The phonons' mesh has 693 wavevectors, and a listed mode's share of the heat is that of all its equivalent wavevectors together. The modes nearest Γ also stand for the longer waves that the mesh misses, so their shares, and those of the lowest frequencies, depend on the mesh. The four-phonon rates are sampled at random, so the lifetime and share of a mode that is scattered mostly that way can be far off.", "Tunnelling between branches is in the conductivity, and is left out of the shares of the heat and of the medians.", "The grains' walls are taken to scatter every phonon. The values by axis within one grain have the bulk crystal's tunnelling.", "An element's sites are numbered in the order in which the structure lists them.", "The heat capacity and the diffusivity too are the vibrations' alone.", "The supercells' electrons are smeared by 0.2 eV, which weakens any anomaly that comes from the Fermi surface.", "Wavevectors q are in the reciprocal axes of the conventional cell.", "The values leave out spin–orbit coupling."], "caution": "Some of these results are doubtful; see the notes after them.", "structure": {"cell": {"a": 5.701, "b": 4.335, "c": 8.16}, "sites": [["Pd", "4c", 0.0479, 0.25, 0.2079], ["Pd", "4c", 0.1718, 0.25, 0.5603], ["Sn", "4c", 0.205, 0.25, 0.8881]], "relaxed_in": "r²SCAN", "starting_structure": "a calculated one from the Materials Project"}, "values": {"conductivity_W_per_m_K": 1.0, "conductivity_by_axis_W_per_m_K": {"a": 0.84, "b": 1.1, "c": 1.1}, "isotopically_pure_conductivity_W_per_m_K": 1.0, "conductivity_in_100_nm_grains_W_per_m_K": 0.92, "conductivity_by_axis_within_one_100_nm_grain_W_per_m_K": {"a": 0.76, "b": 0.97, "c": 1.0}, "frequency_below_which_heat_is_carried_in_100_nm_grains_cm-1": {"50%": 53, "90%": 128}, "percent_of_heat_by_the_lowest_three_branches_in_100_nm_grains": 47, "lattice_thermal_diffusivity_mm2_per_s": 0.42, "isochoric_heat_capacity_MJ_per_m3_K": 2.39, "heat_carriers": {"median_free_path_nm": 3.0, "median_speed_km_per_s": 1.4, "median_lifetime_ps": 2.0, "percent_of_heat_capacity_that_carries_half_the_heat": 2.5}, "frequency_below_which_heat_is_carried_cm-1": {"50%": 48, "90%": 126}, "percent_of_heat_by_frequency_cm-1": {"0 to 20": 13, "20 to 40": 31, "40 to 60": 18, "60 to 80": 11, "80 to 100": 6, "100 to 120": 9, "120 to 140": 8, "140 to 160": 3, "over 160": 2}, "percent_of_heat_by_branch": {"1": 13, "2": 18, "3": 22, "4": 5, "5": 6, "6": 4, "7 to 36": 32}, "modes_that_carry_the_most_heat": [{"branch": 3, "at": "q = (1/9, 0, 0)", "equivalent_wavevectors": 2, "frequency_cm-1": 25, "speed_km_per_s": 3.7, "lifetime_ps": 18, "percent_of_heat": 3.6}, {"branch": 3, "at": "q = (0, 1/11, 0)", "equivalent_wavevectors": 2, "frequency_cm-1": 30, "speed_km_per_s": 4.2, "lifetime_ps": 12, "percent_of_heat": 3.5}, {"branch": 3, "at": "q = (0, 0, 1/7)", "equivalent_wavevectors": 2, "frequency_cm-1": 26, "speed_km_per_s": 4.2, "lifetime_ps": 14, "percent_of_heat": 3.1}, {"branch": 3, "at": "q = (0, 1/11, 1/7)", "equivalent_wavevectors": 4, "frequency_cm-1": 38, "speed_km_per_s": 3.9, "lifetime_ps": 6.8, "percent_of_heat": 2.6}, {"branch": 3, "at": "q = (1/9, 0, 1/7)", "equivalent_wavevectors": 4, "frequency_cm-1": 33, "speed_km_per_s": 3.5, "lifetime_ps": 7.3, "percent_of_heat": 2.1}, {"branch": 3, "at": "q = (1/9, 1/11, 0)", "equivalent_wavevectors": 4, "frequency_cm-1": 37, "speed_km_per_s": 3.6, "lifetime_ps": 5.6, "percent_of_heat": 1.9}, {"branch": 2, "at": "q = (1/9, 0, 1/7)", "equivalent_wavevectors": 4, "frequency_cm-1": 18, "speed_km_per_s": 1.9, "lifetime_ps": 15, "percent_of_heat": 1.4}, {"branch": 2, "at": "q = (1/9, 1/11, 1/7)", "equivalent_wavevectors": 8, "frequency_cm-1": 20, "speed_km_per_s": 1.9, "lifetime_ps": 8.1, "percent_of_heat": 1.3}], "heat_capacity_weighted_anharmonic_linewidth_percent_of_frequency": 5.8, "cubic_forces_at_classical_thermal_displacements_percent_of_harmonic": 24, "four_phonon_percent_of_heat_carrying_phonons_scattering": 16, "tunnelling_percent_of_conductivity": 25}, "ground_state": {"method": "r²SCAN", "program": "dft", "energy_above_hull_meV_per_atom": 0, "magnetic_order": "none"}, "notes_on_the_results": {"notes": ["The conductivity would be 16% higher without four-phonon scattering, and unchanged in the relaxation-time approximation.", "Our own correction for the longest sound waves, which phono3py's mesh samples poorly, gives 8% of the conductivity.", "Tunnelling isn't calculated again for the mean values without four-phonon scattering, with one isotope of each element and in grains, but is held at 0.25 W/(m K).", "By the fitted force constants, the lowest optical mode at Γ is 41 cm⁻¹, moving the atoms mostly along b, with 69% of its kinetic energy on Pd (40% on Pd2 and 28% on Pd1) and 31% on Sn; and the lowest mode of the waves that double the cell, at q = (0, 0, 1/2), is 29 cm⁻¹, moving the atoms mostly along b, with 65% of its kinetic energy on Pd (35% on Pd2 and 30% on Pd1) and 35% on Sn. Under 40 cm⁻¹ the fit can be off by tens of cm⁻¹, and can hide a weak instability.", "At 300 K its phonons are strongly damped. Heat then also shifts their frequencies, which is left out, and can change the value by a third or more.", "A separate calculation of its harmonic spectrum, by frozen waves, found no imaginary mode at its own wavevectors."]}, "run_times": {"this_property": ["Drawing of randomly displaced supercells: 2 s on 4 vCPUs (AMD EPYC).", "r²SCAN single point, 122 runs: from 22 s (36 atoms, 30 k-points) to 1.9 min (60 atoms, 4×4×4 k-mesh) on 16 vCPUs (AMD EPYC), summing to 95 min.", "phono3py and FourPhonon, phonon Boltzmann transport with three-phonon scattering and randomly sampled four-phonon processes, after a fit of force constants to given forces (12 atoms, 693 three-phonon q-points): 2.8 min on 16 vCPUs (AMD EPYC).", "Together these used 26 vCPU-hours."]}}